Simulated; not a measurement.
{"formula": "Ca5V3O13", "space_group": "P6_3/m", "property": "electronic permittivity and Born charges", "method": {"name": "HSE06 perturbation theory, with the ions held, on the structure from r²SCAN, in its magnetic order", "program": "dft", "known_error": "In our tests of HSE06 on 15 magnetic insulators, beside four in which it gave no value or didn't finish, the electronic permittivity was typically 6% from the measured one, and no crystal's mean error was much over 10%, except in two compounds of Eu, whose values were 20 and 51% too high."}, "notes": ["The indices and the reflectance, at normal incidence, hold well below the gap and above the vibrations, and the polarisability is by Clausius and Mossotti's relation. A single permittivity is a mean over directions, and the single index and the reflectance follow from the mean electronic permittivity. The principal indices are listed lowest first, and the birefringence is their spread.", "Tensors have x along a and y in the plane of a and b, and a Born tensor is that of the atom at its site's listed position, with a row for each direction of the field. An element's sites are numbered in the structure's order.", "The structure's stability wasn't tested in HSE06.", "The remaining notes are on the crystal's structure and ground state.", "Where the moments lie on non-metals, the gap in r²SCAN can be far narrower than a hybrid functional's.", "r²SCAN can choose the wrong magnetic order, or give one to a crystal that really has none."], "structure": {"cell": {"a": 9.872, "c": 6.879}, "sites": [["Ca", "4f", "1/3", "2/3", 0.0027], ["Ca", "6h", 0.2534, 0.0135, 0.25], ["V", "6h", 0.4037, 0.3733, 0.25], ["O", "2a", 0, 0, 0.25], ["O", "6h", 0.1649, 0.6642, 0.25], ["O", "6h", 0.5313, 0.1369, 0.25], ["O", "12i", 0.0884, 0.3396, 0.5545]], "relaxed_in": "r²SCAN", "starting_structure": "a calculated one from the Materials Project"}, "values": {"electronic_permittivity": 3.23, "refractive_index": 1.8, "principal_refractive_indices": [1.778, 1.806, 1.806], "birefringence": 0.028, "reflectance_below_the_gap": 0.081, "electronic_polarisability_Å3_per_formula_unit": 29.5, "electronic_permittivity_tensor": [[3.26, 0, 0], [0, 3.26, 0], [0, 0, 3.16]], "born_charges_e": [{"site": "Ca1", "mean": 2.57, "tensor": [[2.54, -0.23, 0], [0.23, 2.54, 0], [0, 0, 2.61]]}, {"site": "Ca2", "mean": 2.54, "tensor": [[2.43, 0.04, 0], [-0.09, 2.63, 0], [0, 0, 2.57]]}, {"site": "V", "mean": 3.54, "tensor": [[3.74, -0.36, 0], [-0.51, 3.52, 0], [0, 0, 3.34]]}, {"site": "O1", "mean": -1.2, "tensor": [[-1.44, 0.08, 0], [-0.08, -1.44, 0], [0, 0, -0.72]]}, {"site": "O2", "mean": -1.98, "tensor": [[-3.4, -0.82, 0], [-0.85, -1.27, 0], [0, 0, -1.27]]}, {"site": "O3", "mean": -1.81, "tensor": [[-2.49, 0.89, 0], [0.91, -1.86, 0], [0, 0, -1.09]]}, {"site": "O4", "mean": -1.8, "tensor": [[-1.69, 0.25, 0.6], [0.27, -1.18, -0.58], [0.68, -0.67, -2.53]]}]}, "ground_state": {"method": "r²SCAN", "program": "dft", "energy_above_hull_meV_per_atom": 9, "magnetic_order": "antiferromagnetic"}, "notes_on_the_results": {"notes": ["The remaining notes are on the crystal's structure and ground state.", "The crystal's relaxation began in space group P6_3 with 42 atoms in the primitive cell, and ended within 0.03 Å of the higher symmetry of space group P6_3/m."]}, "run_times": {"this_property": ["HSE06 single point (42 atoms, 12 k-points, spin-polarised): 2.5 min on 16 vCPUs (AMD EPYC).", "HSE06 DFPT permittivity and Born charges with their ground state (42 atoms, 12 k-points, spin-polarised): 25 min on 32 vCPUs (AMD EPYC).", "Together these used 14 vCPU-hours."]}}